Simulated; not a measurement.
{"film": "amorphous In–Zn oxide (In:Zn = 1:2)", "defect": "two H in an oxygen vacancy", "method": "Plane-wave PAW DFT in VASP 6.6.1, with the potentials In_d, Ga_d_GW, Zn, O and H, at 450 eV, in a periodic amorphous cell of about 72 metal atoms, made self-consistent at the one k-point (¼, ¼, ¼). Each run begins with a rough one in PBEsol, which in a charged cell gives a BRMIX warning, as it starts from neutral atoms. Every run is a single point at a structure that r²SCAN relaxed in our DFT code, in a cell that a learned potential had quenched. A defect's structure is a minimum from a search about one site. It needn't be the lowest there, nor its charge the stable one. The cell has one defect for about 100 O, and a uniform background cancels any charge. Its O are matched to the perfect film's by the least movement, which also names any vacant site, and a distance from the defect is from the nearest of that site and its H. r²SCAN and LAK are meta-GGAs, and HSE06 is a screened hybrid. A quadrupole coupling, as NMR sees it, is C_Q = eQV_zz/h, where V_zz is the largest principal value in size of the electric field gradient at the nucleus, with the atoms at rest and no spin. η is that tensor's asymmetry, from 0 to 1, and near 1 the sign of C_Q means little. Q is 2.85783 for ²H, −25.58 for ¹⁷O, 772 for ¹¹⁵In, 107 for ⁷¹Ga and 122 for ⁶⁷Zn, in mb (Pyykkö, Mol. Phys. 116, 1328, 2018), the last good to 8%. The cores are frozen, so their polarisation is left out. The atoms described are any H, any hydroxyl's O, the nearest metal to any H on metal and, where electrons are trapped, the nearby metal or pair of metals whose spheres gain most s electrons in r²SCAN. Beside an H, those must also match the metals that hold the electrons in our DFT code. If that leaves no O or no metal, the most changed one is added, which is that within 4 Å whose 1s level the defect moves most, up or down. In, Ga and Zn count as bonded to O within 2.65, 2.35 and 2.5 Å, and to H within 2.45, 2.2 and 2.25, and H to O within 1.3.", "film's_making": "The film is modelled by 7 cubic, periodic and stoichiometric cells of 156 atoms, with no surface and no hydrogen of their own. A learned potential cooled each from a melt, at 10 K/ps from 1,900 to 700 K, at no pressure. 1 more of this film's cells was dropped for beginning to crystallise. r²SCAN relaxed the cells to zero pressure, though a cube keeps a shear stress of about 1 GPa, and aged them: it put a vacancy (neutral, and +2) or a proton at each O, or a hydride beside each metal atom, relaxed, undid that and relaxed again, and kept any form that was over 0.04 eV lower with no O–O or metal–metal bond. A wider search can still find lower ones. A sputtered or ALD film isn't made so, and its structure may differ.", "known_errors": "Against PySCF's r²SCAN with all electrons in 11 small molecules, the gradients at In, Ga and Zn were on average 10 to 12% too small with the usual potentials, and 2 to 4% with semicore ones, which free the next s and p shells. With either they were about 4% too small at O, and 3% too large at H. In four cells of amorphous InGaZnO₄, semicore potentials raised In's by 10%, Ga's by 9% and Zn's by 4%. No value here is corrected for that. In five defects' cells with the usual potentials, a cutoff of 600 eV or four k-points moved an element's in r²SCAN by under 1% on average. No larger cell was tried, and no second code has repeated a film.", "lab_check": "Against seven measured couplings of Zn, Ga and O in crystalline oxides and hydroxides, r²SCAN's median miss was 20%, which misses our bar of 15%, LAK's 20% and HSE06's 18%. r²SCAN's were 20 to 26% too small at three Ga, 43% at the one Zn, and up to 17% too large at three O. With semicore potentials, which we tried afterwards, its median miss was 18%. We found none at In or H, or in a film.", "series": "Quadrupole couplings: pairs of H in oxygen vacancies in amorphous In–Zn oxide (In:Zn = 1:2)", "cell": {"name": "cell 1, site 154", "atoms_with_no_defect": "In24 Zn48 O84", "side_Å": 12.46, "film's_density_g/cm³": 6.17}, "charge": "+2", "hydrogen_is": "one H on metal and a hydroxyl", "metals_about_the_vacant_site_in_the_perfect_film": "In2Zn2", "atoms_within_4_Å_of_the_defect_or_described_below,_by_their_numbers_in_this_cell,_xyz_in_Å": "the vacant site: -0.16 -0.17 0.13; H 155: 0.00 0.00 0.00; H 156: -1.78 3.39 -1.81; O 125: -1.23 2.86 -1.18; O 112: -2.96 4.43 -2.45; Zn 66: 1.29 -1.26 -0.40; In 14: -1.16 0.75 -1.29; In 4: 1.21 1.16 1.43; Zn 47: -2.48 3.63 -4.21; In 12: -3.40 4.85 -0.51; O 114: 0.71 -2.41 1.00; In 1: 0.10 4.11 0.01; O 85: 2.68 -0.25 0.52; O 92: -2.78 0.77 0.03; O 99: 0.29 0.78 -2.81; O 86: 0.05 5.69 -1.58; O 139: 1.55 2.45 -0.48; Zn 38: -1.17 -2.82 0.99; O 122: -1.83 4.78 0.86; O 95: 0.46 0.08 3.10; O 84: -0.26 2.69 1.61; Zn 24: -2.35 2.42 1.14; O 72: 1.48 -1.68 -2.25; O 138: -2.18 1.77 -4.52; O 77: -4.16 3.02 0.44; O 115: -2.01 -0.73 -2.59; O 111: -1.51 5.31 -4.63; Zn 39: -0.22 1.78 -4.41; O 152: 0.87 3.36 -4.01; Zn 31: -3.10 6.01 -3.62; Zn 33: -0.12 -1.07 -3.34; O 113: -2.86 -2.45 0.22; Zn 45: -3.54 -0.76 1.01; Zn 65: -1.77 -0.18 3.36; In 17: 0.42 5.49 -3.80; O 126: -1.39 -2.15 2.91; In 22: -4.74 1.44 -0.89; In 15: 0.75 -2.13 3.12; Zn 48: 1.75 2.12 -2.48; Zn 54: -2.72 -2.36 -1.76; Zn 57: -1.23 -5.30 -1.12; O 106: -3.22 -5.48 -0.97; Zn 49: -3.28 0.27 -3.74", "nuclei": [{"nucleus": "²H of atom 155", "is": "an H on metal", "neighbours_(and_how_many_O_each_metal_has)": "Zn at 1.85 Å (3 O), In at 1.89 Å (4 O), In at 2.21 Å (5 O); nearest O at 2.70 and 2.74 Å", "C_Q_MHz": {"r²SCAN": 0.039, "LAK": 0.041, "HSE06": 0.04}, "η": {"r²SCAN": 0.72, "LAK": 0.72, "HSE06": 0.76}}, {"nucleus": "²H of atom 156", "is": "a hydroxyl's H", "neighbours_(and_how_many_O_each_metal_has)": "nearest O at 0.992 and 1.70 Å; its O has In at 2.11 Å (4 O), In at 2.18 Å (6 O)", "C_Q_MHz": {"r²SCAN": 0.212, "LAK": 0.21, "HSE06": 0.212}, "η": {"r²SCAN": 0.07, "LAK": 0.07, "HSE06": 0.07}}, {"nucleus": "¹⁷O of atom 125", "is": "a hydroxyl's O", "neighbours_(and_how_many_O_each_metal_has)": "In at 2.11 Å (4 O), In at 2.18 Å (6 O); H at 0.992 Å", "from_the_defect_Å": 0.99, "in_the_perfect_film": "Zn at 1.99 Å (4 O), In at 2.09 Å (5 O), In at 2.18 Å (6 O)", "moved_from_there_Å": 0.37, "in_the_perfect_film_in_r²SCAN": {"C_Q_MHz": 3.81, "η": 0.08}, "C_Q_MHz": {"r²SCAN": 5.61, "LAK": 5.52, "HSE06": 5.78}, "η": {"r²SCAN": 0.86, "LAK": 0.97, "HSE06": 0.82}}, {"nucleus": "⁶⁷Zn of atom 66", "is": "the nearest metal to an H on metal", "neighbours": "O at 1.90, 1.91 and 1.95 Å; H at 1.85 Å; nearest metal In at 3.04 Å", "from_the_defect_Å": 1.85, "in_the_perfect_film": "O at 1.91, 1.94, 1.96 and 2.02 Å; nearest metal Zn at 2.80 Å", "moved_from_there_Å": 0.1, "in_the_perfect_film_in_r²SCAN": {"C_Q_MHz": 17.1, "η": 0.98}, "C_Q_MHz": {"r²SCAN": 30.3, "LAK": 30.5, "HSE06": 30.6}, "η": {"r²SCAN": 0.49, "LAK": 0.49, "HSE06": 0.51}}], "other_atoms_within_4_Å": {"columns": "the atom (and its neighbours), its distance from the defect in Å, C_Q in MHz in the perfect film in r²SCAN, the same here in r²SCAN, LAK and HSE06, and η here in r²SCAN", "rows": ["O 112 (InZn2, was InZn3) 1.70 -1.80 4.60 4.29 4.80 0.40", "In 14 (4 O and 1 H, was 5 O) 1.89 200 -211 -211 -226 0.70", "In 4 (5 O and 1 H, was 6 O) 2.21 -78 129 130 137 0.49", "Zn 47 (4 O) 2.51 16.8 -22.5 -22.8 -23.6 0.41", "In 12 (5 O) 2.54 -194 102 102 109 0.41", "O 114 (InZn3) 2.55 -2.11 -2.18 -2.05 -2.30 0.92", "In 1 (6 O) 2.71 90 91 89 96 0.51", "O 85 (InZn3) 2.74 1.92 -2.47 -2.31 -2.65 0.87", "O 92 (In2Zn2) 2.78 2.02 1.66 1.61 1.76 0.96", "O 99 (InZn3) 2.93 2.09 2.50 2.33 2.59 0.13", "O 86 (In2Zn2) 2.94 -2.84 -2.83 -2.74 -2.94 0.96", "O 139 (In3Zn) 2.94 2.39 2.21 2.12 2.29 0.87", "Zn 38 (4 O) 2.96 -27.8 -26.3 -26.4 -27.4 0.92", "O 122 (In2Zn2) 3.01 2.38 2.65 2.47 2.80 0.78", "O 95 (In2Zn2) 3.05 1.32 2.17 2.01 2.31 0.34", "O 84 (In3Zn) 3.14 2.15 1.94 1.74 2.14 0.77", "Zn 24 (5 O) 3.16 -15.5 -14.9 -15.3 -15.3 0.37", "O 72 (InZn3) 3.18 1.85 2.02 2.01 2.00 0.45", "O 138 (Zn4) 3.18 2.63 1.87 1.82 1.89 0.94", "O 77 (In3Zn) 3.30 2.29 2.47 2.34 2.59 0.43", "O 115 (InZn3) 3.33 1.73 1.81 1.72 1.89 0.09", "O 111 (In2Zn2) 3.41 2.15 -1.25 -1.16 -1.36 0.90", "Zn 39 (4 O) 3.44 6.7 -7.1 -7.3 -7.5 0.94", "O 152 (InZn3) 3.44 2.53 2.61 -2.49 2.74 0.93", "Zn 31 (4 O) 3.45 18.1 -26.6 -26.9 -28.1 0.63", "Zn 33 (4 O) 3.50 28.9 28.7 29.3 29.0 0.67", "O 113 (Zn4) 3.53 -1.78 0.88 0.79 0.93 0.87", "Zn 45 (4 O) 3.54 -13.4 -12.4 -12.6 -12.9 0.68", "Zn 65 (5 O) 3.61 -19.7 -17.8 -18.3 -18.5 0.28", "In 17 (6 O) 3.63 -171 -169 -169 -179 0.62", "O 126 (In2Zn2) 3.63 -1.82 2.50 2.25 2.68 0.86", "In 22 (5 O, was 6 O) 3.66 348 355 351 373 0.64", "In 15 (6 O) 3.69 313 268 266 282 0.51", "Zn 48 (5 O) 3.71 22.1 18.9 19.4 19.1 0.76", "Zn 54 (4 O) 3.86 16.7 18.4 18.8 18.5 0.34", "Zn 57 (4 O) 3.87 7.5 -6.9 -7.0 -7.1 0.81", "O 106 (InZn3) 3.96 2.40 1.92 -1.82 1.98 0.96", "Zn 49 (4 O) 3.97 15.5 16.1 16.3 16.4 0.62"]}, "run_times": ["r²SCAN ground state, with core levels and field gradients, in VASP, 2 runs (156 to 157 atoms): 346 to 585 s each on 16 vCPUs (AMD EPYC, Intel Xeon).", "LAK ground state, with core levels and field gradients, in VASP (157 atoms): 581 s on 16 vCPUs (Intel Xeon).", "HSE06 ground state, with core levels and field gradients, in VASP (157 atoms): 2,321 s on 16 vCPUs (AMD EPYC)."]}